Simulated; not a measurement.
{"formula": "AgPtInO4", "space_group": "Imma", "property": "relaxed structure and formation energy", "method": {"name": "r²SCAN", "program": "our DFT code", "known_error": "On oxides and halides in our tests, it missed measured formation enthalpies by 0.07 eV per atom and volumes by 1% on average. Its competing phases and elements may have used any of our builds. Put on one zero, their energies agreed within 0.13 meV per atom in nine of ten, but about one magnetic run in fifty ended in another state."}, "notes": ["A learned potential took the relaxation's first steps, and DFT finished it. No distortion of lower symmetry was looked for, except any that an order of spins or orbitals brings, so the crystal may be unstable against one.", "The values with spin–orbit coupling rest on a further run, with no atom moved. All the others leave it out. In our tests on six compounds, our DFT code and VASP differed by 0.01 eV per atom on average in the coupling's effect on the formation energy.", "The hull is built from a list of measured and predicted phases of these elements, in the same method. Most of those were relaxed by a learned potential and then loosely by DFT, which in a few left the potential's cell as it was.", "In our tests the cohesive energies of 22 transition metals missed by 0.4 eV per atom on average, and a compound carries its elements' errors in proportion.", "A label such as O1 counts that element's sites, in the structure's order.", "The formation energy is relative to fcc Ag, fcc Pt, tetragonal In and O₂ molecules.", "Our list of phases has no other structure of this formula, so none was compared.", "r²SCAN puts Cu's and Ag's filled d levels too high, so such a compound's gap is typically 0.8 to 1.5 eV too narrow, and can close."], "structure": {"cell": {"a": 6.289, "b": 6.556, "c": 9.162}, "sites": [["Ag", "4e", 0, 0.25, 0.6328], ["Pt", "4c", 0.25, 0.25, 0.25], ["In", "4a", 0, 0, 0], ["O", "8h", 0, 0.0522, 0.24], ["O", "8i", 0.2231, 0.25, 0.0285]], "relaxed_in": "r²SCAN", "before_relaxation": {"source": "a calculated one from the Alexandria database", "space_group": "Imma", "cell": {"a": 6.404, "b": 6.626, "c": 9.301}, "sites": [["Ag", "4e", 0, 0.25, 0.6283], ["Pt", "4c", 0.25, 0.25, 0.25], ["In", "4a", 0, 0, 0], ["O", "8h", 0, 0.0519, 0.2405], ["O", "8i", 0.2226, 0.25, 0.029]]}}, "values": {"formation_energy_eV_per_atom": -0.946, "energy_above_hull_meV_per_atom": 103, "cohesive_energy_eV_per_atom": 4.13, "band_gap_eV": 0.87, "gap_is_direct": false, "least_direct_gap_eV": 1.18, "density_g_per_cm3": 8.47, "volume_Å3_per_atom": 13.49, "magnetic_order": "none", "formation_energy_with_spin_orbit_eV_per_atom": -0.957, "band_gap_with_spin_orbit_eV": 0.95, "least_direct_gap_with_spin_orbit_eV": 1.21, "dimensions_of_bonding": 3, "is_polar": false, "nearest_neighbours_Å": {"Pt–O": 2.04, "In–O": 2.17, "Ag–O": 2.28}, "neighbours": {"Ag": "4 O (2 at 2.28 and 2 at 2.30 Å) [AgO₄ tetrahedron, angles 99 to 119°]", "Pt": "6 O at 2.04 Å [PtO₆ octahedron, angles 79 to 101°]", "In": "6 O (4 at 2.17 and 2 at 2.23 Å) [InO₆ octahedron, angles 76 to 104°]", "O1": "2 Pt at 2.04 Å, 1 In at 2.23 Å and 1 Ag at 2.30 Å", "O2": "1 Pt at 2.04 Å, 2 In at 2.17 Å and 1 Ag at 2.28 Å"}, "shortest_distances_of_other_pairs_Å": {"Pt–Pt": 3.14, "Pt–In": 3.23, "In–In": 3.28, "Ag–In": 3.74, "Ag–Pt": 3.79, "Ag–Ag": 3.81}, "lowest_mixture_of_other_formulas": [{"formula": "Pt2In2O7", "space_group": "Fd-3m", "share_of_atoms": 0.786, "formation_energy_eV_per_atom": -1.295, "structure_is_from": "the Materials Project"}, {"formula": "Ag2O", "space_group": "Pn-3m", "share_of_atoms": 0.214, "formation_energy_eV_per_atom": -0.148, "structure_is_from": "the Materials Project"}], "energy_above_that_mixture_meV_per_atom": 103}, "notes_on_the_results": {"notes": ["Through its 4 O, Ag shares corners with 6 Pt and 6 In. Through its 6 O, Pt shares edges with 2 Pt and 4 In, and corners with 6 Ag. Through its 6 O, In shares edges with 4 Pt and 2 In, and corners with 6 Ag.", "No lower state came from starting with parallel or opposed spins.", "The band gap is indirect, from a point near k = (0, 0, 0.43) to the zone-boundary point k = (0, 0, 1). The least direct gap lies at a point near k = (0, 0, 0.86). Here k is in the reciprocal axes of the conventional cell."]}, "run_times": {"relaxation_and_ground_state": ["The learned potential PET-MAD, first guess at the structure, which DFT may not use (14 atoms): 12 s on 4 vCPUs (AMD EPYC).", "Our DFT code, r²SCAN single point, 5 runs (14 atoms): from 7 s (45 k-points, light settings) to 18 s (192 k-points) on 4 vCPUs (AMD EPYC), summing to 65 s.", "Our DFT code, r²SCAN relaxation (14 atoms, 5×5×5 k-mesh, 6 steps): 12 s on 16 vCPUs (AMD EPYC).", "Our DFT code, r²SCAN single point with band energies (14 atoms, 5×5×5 k-mesh, bands at 103 k-points): 9 s on 16 vCPUs (Intel Xeon).", "Our DFT code, r²SCAN single point with band energies, 3 runs (14 atoms, 5×5×5 k-mesh): from 13 s (bands at 10 k-points) to 15 s (bands at 15 k-points) on 4 vCPUs (AMD EPYC), summing to 41 s.", "Our DFT code, r²SCAN+SOC single point with band energies (14 atoms, 4×4×4 k-mesh, bands at 12 k-points): 9 s on 16 vCPUs (AMD EPYC).", "Together these used 16 vCPU-minutes."]}}